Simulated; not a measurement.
{"formula": "NiPd4Pt2", "space_group": "Cmmm", "property": "band gap", "method": {"name": "HSE06, without phonons or spin–orbit coupling", "program": "dft", "known_error": "In our tests HSE06 closed several narrow gaps, of up to 0.3 eV, and an optical one of 0.75 eV. A zero can also be false where the real crystal has a lower symmetry."}, "notes": ["The remaining notes are on the crystal's structure and ground state.", "r²SCAN can give a metal moments that are too large, or that the real one lacks, and can choose the wrong order."], "caution": "The crystal's structure or ground state is in some doubt; see the notes after the results.", "structure": {"cell": {"a": 2.726, "b": 27.605, "c": 2.725}, "sites": [["Ni", "2a", 0, 0, 0], ["Pd", "4i", 0, 0.1354, 0], ["Pd", "4j", 0, 0.4382, 0.5], ["Pt", "4j", 0, 0.2911, 0.5]], "relaxed_in": "r²SCAN", "starting_structure": "a calculated one from the Alexandria database"}, "values": {"band_gap_eV": 0.0}, "ground_state": {"method": "r²SCAN", "program": "dft", "energy_above_hull_meV_per_atom": 75, "band_gap_eV": 0.0, "band_gap_with_spin_orbit_eV": 0.0, "magnetic_order": "ferromagnetic", "kind_of_order_is_decided_in_this_method": false}, "notes_on_the_results": {"notes": ["Neither spin has a gap at the Fermi level in HSE06.", "The remaining notes are on the crystal's structure and ground state.", "The magnetic order is undecided, since the lowest states are too close to rank with confidence."]}, "run_times": {"this_property": ["HSE06 single point with band energies (7 atoms, 180 k-points, bands at 11 k-points, spin-polarised): 4.2 h on 16 vCPUs (AMD EPYC).", "HSE06 single point (7 atoms, 180 k-points, spin-polarised): 2.9 h on 16 vCPUs (AMD EPYC).", "Together these used 113 vCPU-hours."]}}